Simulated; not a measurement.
{"formula": "Cd(BH4)2", "space_group": "P4_2nm", "property": "Raman spectrum", "method": {"name": "harmonic modes at Γ, from force constants, Born charges and Raman tensors by perturbation theory in r²SCAN, with Placzek's formula for a powder's areas at 532 nm and 300 K, off resonance", "program": "The DFT code, with our own scripts for the modes, their symmetries and their areas", "known_error": "In our tests on 40 insulators, half of 110 measured Raman lines were met within 1.4%, and nine in ten within 7%; none of those crystals had an imaginary mode at Γ."}, "notes": ["Strongest means of largest area. Widths aren't calculated, and a narrow line may stand taller.", "A mode whose frequency is imaginary or zero has no Raman strength.", "Only a few kinds of bond are examined in naming a mode's motion, so it may also stretch others.", "Polar modes are given at their transverse frequencies, with only the Raman area that is scattered within about 15 cm⁻¹ of those. Their longitudinal and oblique waves scatter at other frequencies, and are left out of the lines, the total and the shares.", "A negative frequency is an imaginary one.", "Stability away from Γ wasn't calculated.", "The remaining notes are on the crystal's structure and ground state.", "The gap in r²SCAN is typically 20 to 30% too narrow, by our tests."], "caution": "Some of these results are doubtful; see the notes after them.", "structure": {"cell": {"a": 6.014, "c": 5.771}, "sites": [["Cd", "2a", 0, 0, 0], ["B", "4c", 0.2291, 0.2291, 0.2683], ["H", "4c", 0.2042, 0.2042, 0.4733], ["H", "4c", 0.3669, 0.3669, 0.2016], ["H", "8d", 0.054, 0.3017, 0.1892]], "relaxed_in": "r²SCAN", "starting_structure": "a calculated one from the Materials Project"}, "values": {"lines_allowed_by_symmetry": 41, "strongest_line_cm-1": null, "strongest_line_percent_of_area": null, "strongest_line_efficiency_1e-9_per_cm_per_sr": null, "total_efficiency_1e-9_per_cm_per_sr": null, "lines": [{"frequency_cm-1": -92, "symmetry": "B1", "area_percent_of_strongest": null, "kinetic_energy_and_motion": "H 85%; turns BH₄ groups"}, {"frequency_cm-1": -59, "symmetry": "E", "area_percent_of_strongest": null, "kinetic_energy_and_motion": "H 71%, Cd 22%; turns BH₄ groups"}, {"frequency_cm-1": 76, "symmetry": "E", "area_percent_of_strongest": null, "kinetic_energy_and_motion": "Cd 45%, H 31%, B 24%"}, {"frequency_cm-1": 85, "symmetry": "B1", "area_percent_of_strongest": null, "kinetic_energy_and_motion": "H 54%, B 46%; shifts BH₄ groups"}, {"frequency_cm-1": 99, "symmetry": "B2", "area_percent_of_strongest": null, "kinetic_energy_and_motion": "Cd 97%"}, {"frequency_cm-1": 126, "symmetry": "E", "area_percent_of_strongest": null, "kinetic_energy_and_motion": "Cd 43%, B 40%, H 17%"}, {"frequency_cm-1": 134, "symmetry": "A1", "area_percent_of_strongest": null, "kinetic_energy_and_motion": "B 65%, H 21%; shifts BH₄ groups"}, {"frequency_cm-1": 140, "symmetry": "E", "area_percent_of_strongest": null, "kinetic_energy_and_motion": "B 62%, H 34%; shifts BH₄ groups"}, {"frequency_cm-1": 207, "symmetry": "B2", "area_percent_of_strongest": null, "kinetic_energy_and_motion": "B 72%, H 28%; shifts BH₄ groups"}, {"frequency_cm-1": 260, "symmetry": "A1", "area_percent_of_strongest": null, "kinetic_energy_and_motion": "H 49%, B 46%; shifts BH₄ groups"}, {"frequency_cm-1": 289, "symmetry": "E", "area_percent_of_strongest": null, "kinetic_energy_and_motion": "H 53%, B 42%"}, {"frequency_cm-1": 350, "symmetry": "B1", "area_percent_of_strongest": null, "kinetic_energy_and_motion": "H 83%, B 17%; turns BH₄ groups"}, {"frequency_cm-1": 393, "symmetry": "B2", "area_percent_of_strongest": null, "kinetic_energy_and_motion": "H 62%, B 36%"}, {"frequency_cm-1": 401, "symmetry": "E", "area_percent_of_strongest": null, "kinetic_energy_and_motion": "H 89%; turns BH₄ groups"}, {"frequency_cm-1": 447, "symmetry": "E", "area_percent_of_strongest": null, "kinetic_energy_and_motion": "H 68%, B 30%"}, {"frequency_cm-1": 520, "symmetry": "B2", "area_percent_of_strongest": null, "kinetic_energy_and_motion": "B 50%, H 50%; shifts BH₄ groups"}, {"frequency_cm-1": 525, "symmetry": "A1", "area_percent_of_strongest": null, "kinetic_energy_and_motion": "H 72%, B 26%; turns BH₄ groups"}, {"frequency_cm-1": 1022, "symmetry": "E", "area_percent_of_strongest": null, "kinetic_energy_and_motion": "H 86%; bends BH₄ groups"}, {"frequency_cm-1": 1030, "symmetry": "A1", "area_percent_of_strongest": null, "kinetic_energy_and_motion": "H 84%, B 16%; bends BH₄ groups"}, {"frequency_cm-1": 1033, "symmetry": "B2", "area_percent_of_strongest": null, "kinetic_energy_and_motion": "H 86%; bends BH₄ groups"}, {"frequency_cm-1": 1057, "symmetry": "B1", "area_percent_of_strongest": null, "kinetic_energy_and_motion": "H 90%; bends BH₄ groups"}, {"frequency_cm-1": 1067, "symmetry": "E", "area_percent_of_strongest": null, "kinetic_energy_and_motion": "H 89%; bends BH₄ groups"}, {"frequency_cm-1": 1169, "symmetry": "E", "area_percent_of_strongest": null, "kinetic_energy_and_motion": "H 98%; bends BH₄ groups"}, {"frequency_cm-1": 1179, "symmetry": "B1", "area_percent_of_strongest": null, "kinetic_energy_and_motion": "H 99%; bends BH₄ groups"}, {"frequency_cm-1": 1184, "symmetry": "E", "area_percent_of_strongest": null, "kinetic_energy_and_motion": "H 86%; bends BH₄ groups"}, {"frequency_cm-1": 1209, "symmetry": "A1", "area_percent_of_strongest": null, "kinetic_energy_and_motion": "H 86%; bends BH₄ groups"}, {"frequency_cm-1": 1220, "symmetry": "B2", "area_percent_of_strongest": null, "kinetic_energy_and_motion": "H 90%; bends BH₄ groups"}, {"frequency_cm-1": 1333, "symmetry": "E", "area_percent_of_strongest": null, "kinetic_energy_and_motion": "H 99%; bends BH₄ groups"}, {"frequency_cm-1": 1342, "symmetry": "B2", "area_percent_of_strongest": null, "kinetic_energy_and_motion": "H 99%; bends BH₄ groups"}, {"frequency_cm-1": 1351, "symmetry": "A1", "area_percent_of_strongest": null, "kinetic_energy_and_motion": "H 100%; bends BH₄ groups"}, {"frequency_cm-1": 2258, "symmetry": "E", "area_percent_of_strongest": null, "kinetic_energy_and_motion": "H 93%; stretches B–H antisymmetrically"}, {"frequency_cm-1": 2323, "symmetry": "E", "area_percent_of_strongest": null, "kinetic_energy_and_motion": "H 97%; stretches B–H"}, {"frequency_cm-1": 2326, "symmetry": "A1", "area_percent_of_strongest": null, "kinetic_energy_and_motion": "H 96%; stretches B–H"}, {"frequency_cm-1": 2329, "symmetry": "B2", "area_percent_of_strongest": null, "kinetic_energy_and_motion": "H 99%; stretches B–H symmetrically"}, {"frequency_cm-1": 2351, "symmetry": "A1", "area_percent_of_strongest": null, "kinetic_energy_and_motion": "H 95%; stretches B–H"}, {"frequency_cm-1": 2365, "symmetry": "B2", "area_percent_of_strongest": null, "kinetic_energy_and_motion": "H 93%; stretches B–H antisymmetrically"}, {"frequency_cm-1": 2367, "symmetry": "B1", "area_percent_of_strongest": null, "kinetic_energy_and_motion": "H 90%; stretches B–H antisymmetrically"}, {"frequency_cm-1": 2378, "symmetry": "E", "area_percent_of_strongest": null, "kinetic_energy_and_motion": "H 90%; stretches B–H antisymmetrically"}, {"frequency_cm-1": 2537, "symmetry": "A1", "area_percent_of_strongest": null, "kinetic_energy_and_motion": "H 91%; stretches B–H antisymmetrically"}, {"frequency_cm-1": 2544, "symmetry": "E", "area_percent_of_strongest": null, "kinetic_energy_and_motion": "H 92%; stretches B–H antisymmetrically"}, {"frequency_cm-1": 2557, "symmetry": "B2", "area_percent_of_strongest": null, "kinetic_energy_and_motion": "H 91%; stretches B–H antisymmetrically"}], "optical_modes_by_where_symmetry_allows_them": {"Raman": "6B1 + 10B2", "Raman and infrared": "9A1 + 16E", "neither Raman nor infrared": "6A2"}, "mean_electronic_permittivity": 2.97}, "ground_state": {"method": "r²SCAN", "program": "dft", "energy_above_hull_meV_per_atom": 34, "magnetic_order": "none"}, "notes_on_the_results": {"notes": ["By the unsettled areas, the line of largest area above 50 cm⁻¹, at 1351 cm⁻¹ and of symmetry A1, has an efficiency of 325 × 10⁻⁹ per cm and steradian, and 25% of the area of all the transverse lines above 50 cm⁻¹. Together, they have 1286 × 10⁻⁹ per cm and steradian.", "No strongest line or area counts as a value, since the structure is unstable as calculated.", "In the vibration at 1351 cm⁻¹, with the largest move of an atom taken as 0.1 Å, the first-order changes of length include +0.09 to +0.10 Å for Cd–H (2.06 to 2.14 Å long, and changing most at 2.14).", "For the three strongest lines by the unsettled areas, the sites with at least 15% of the kinetic energy are: H3 (61%) and H2 (25%) in the A1 line at 1351 cm⁻¹; H3 (96%) in the A1 line at 2326 cm⁻¹; H2 (92%) in the A1 line at 2351 cm⁻¹. An element's sites are numbered in the structure's order.", "An imaginary frequency means that in r²SCAN the crystal would distort along that vibration. Moving the atoms along the vibration at 163i cm⁻¹ would lower the space group to P4_2.", "An imaginary mode, A2 at 163i cm⁻¹, isn't Raman-active, and so isn't among the lines."]}, "run_times": {"this_property": ["r²SCAN DFPT Γ-point phonons, permittivity and Born charges with their ground state (22 atoms, 48 k-points, further k-points of its own for the field's response): 46 s on 16 vCPUs (Intel Xeon).", "r²SCAN DFPT Raman tensors and χ⁽²⁾ with their ground state (22 atoms, 3×3×3 k-mesh, 150-point k-mesh for the density and further k-points of its own for the field's response): 63 s on 16 vCPUs (Intel Xeon).", "Together these used 29 vCPU-minutes."]}}